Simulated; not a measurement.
{"formula": "Cs2MoI2Cl4", "space_group": "I4/mmm", "property": "magnetic ground state among collinear orders", "method": {"name": "r²SCAN+U+rVV10 (U = 2.7 eV on Mo)", "program": "dft", "known_error": "On oxides and halides with a U in our tests, it told rightly whether a magnet has a net moment or is an antiferromagnet in 158 of 184, missed measured ordered moments by 0.3 μB on average, and gave an order to 10 of 11 that really have none. Its competing phases and elements may have used any of our builds. Put on one zero, their energies agreed within 0.13 meV per atom in nine of ten, but about one magnetic run in fifty ended in another state."}, "notes": ["The moments are spins alone, and a site's is that within a sphere whose radius is about 0.4 of its atom's shortest bond. That holds only a third to three quarters of a 4d or 5d ion's spin.", "The values with spin–orbit coupling rest on a further run, with no atom moved and the spins started along c. All the others leave it out."], "caution": "Some of these results are doubtful; see the notes after them.", "structure": {"cell": {"a": 7.745, "c": 10.242}, "sites": [["Cs", "4d", 0, 0.5, 0.25], ["Mo", "2a", 0, 0, 0], ["I", "4e", 0, 0, 0.2742], ["Cl", "8h", 0.218, 0.218, 0]], "relaxed_in": "r²SCAN+U+rVV10 (U = 2.7 eV on Mo)", "starting_structure": "a calculated one from the Alexandria database"}, "values": {"magnetic_order": "antiferromagnetic", "kind_of_order_is_decided_in_this_method": true, "net_moment_μB_per_formula_unit": 0.0, "site_moments_μB": {"Mo": [1.44, -1.44]}, "with_spin_orbit": {"sizes_of_spin_moments_μB": {"Mo": 1.44}}, "without_it_on_the_same_k_points": {"sizes_of_spin_moments_μB": {"Mo": 1.44}}, "list_of_orders": [{"order": "the ground state's order (spins opposed in all of the Mo–Mo pairs at 7.50 Å)", "energy_meV_per_magnetic_atom": -4.6}, {"order": "spins opposed in half of the Mo–Mo pairs at 7.50 Å", "energy_meV_per_magnetic_atom": -2.4}, {"order": "parallel spins", "energy_meV_per_magnetic_atom": 0}, {"order": "no moments", "energy_meV_per_magnetic_atom": 1714}]}, "ground_state": {"method": "r²SCAN+U+rVV10", "program": "dft", "energy_above_hull_meV_per_atom": 78}, "notes_on_the_results": {"notes": ["By their coarse meshes of k-points, the list's energies can be several meV off.", "Spins are opposed in all of the Mo–Mo pairs at 7.50 Å and in none at 7.74 Å. The spins form alternating (001) layers, 5.1 Å apart. With its spins parallel, the net moment is 2.00 μB per formula unit, which counts the spin outside the spheres too.", "This is the lowest state found from four collinear starts. The list's distances and energies, per Mo, are from rougher runs with fewer k-points, on the structure relaxed from parallel spins. With the full k-points, and relaxed only where that promised a gain, this state lies 4.6 meV per Mo below parallel spins. Relaxing this order promised next to no gain, so its structure is the one to which the parallel start relaxed. In the list, the state at +1714 is a metal.", "The electrons with a U may settle in several states, and this is the lowest that a search found in this cell.", "The gap in r²SCAN+U+rVV10 may be too narrow, but a U on Mo or W can also open a gap in a crystal that is really a metal."]}}